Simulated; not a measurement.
{"film": "Ir", "face": "Ir(111)", "precursor": "Ir(hfac)(CO)2", "co_reactants": ["H2O"], "abbreviations": {"Hhfac": "hexafluoroacetylacetone (enol), C5H2O2F6", "hfac": "hexafluoroacetylacetonate, C5HO2F6"}, "about": "A calculated cycle of thermal atomic layer deposition (ALD), in growth on one face of the film itself, so it says nothing of nucleation on another material. Its values are calculated, and use a measurement only where they say so. The precursor and the process may never have been tried, and volatility wasn't calculated. * marks an adsorbed species, (g) a gas and (s) a solid. Formulas show which atoms are joined, and no multiple bonds.", "caveat": "In rev-vdW-DF2's tests of this slab with Cl, CO and an adatom, a finer k-mesh than the energies' moved an energy of adsorption by up to 0.02 eV (1.0%), a wider cell (where the site was the same) by 0.05 eV (2.3%), and more held layers by 0.06 eV (2.9%), where the percentages are of those energies' mean size.", "series": ["Thermal ALD on Ir(111) with H2O, in which the metal's precursor changes", "Thermal ALD on Ir(111) from Ir(hfac)(CO)2, in which the co-reactant changes", "Thermal ALD from Ir(hfac)(CO)2 and H2O, in which the film or its face changes"], "conditions": "Ir(hfac)(CO)2 at 10 Pa for 2 s, then H2O at 100 Pa for 10 s, each followed by 5 s in vacuum.", "method": {"slab": "The slab was cut from the crystal at rev-vdW-DF2's lattice (a = 3.859 Å), and is 11.1 Å thick, with its lowest 67% of atoms held.", "dft": "Plane-wave PAW DFT in our DFT code. Each adsorbed fragment and each step was calculated alone on a slab about 11 to 14 Å wide. Learned potentials proposed poses and paths, and rev-vdW-DF2 gave the structures and the adsorbates' harmonic vibrations. r²SCAN+rVV10, optB88-vdW and RPBE are single points on those. optB88-vdW is close kin to rev-vdW-DF2, so their agreement shows little. RPBE has no dispersion, and can leave a molecule unbound on those structures, which acts as a false barrier to its landing, so its kinetics means little for bulky precursors.", "network": "The steps were listed by rule: the loss of each ligand, the scissions of small fragments, chosen transfers of H and of ligands, and the ways to volatile products. A step outside that list may be faster. A metal complex or silane that any of our cycles doses is taken only in the pose in which it lands, even where a step makes it on the face. Some have a form that is lower by 0.2 to about 2 eV, so such a step can be far too slow. A larger ligand breaks down only by the one or two routes that a rough search with the learned potential PET-MAD found easiest, and takes H in one order. That choice matters: for one Ru precursor, adding other cycles' carbon fragments cut the growth 7 to 600 times, and the precursor's own deposition thousands of times.", "rates": "Harmonic transition-state theory, on the adsorbates' own modes less a saddle's lowest, with those under 50 cm⁻¹ raised to that, and ideal gases with their full entropy. There's no tunnelling, and equivalent paths count once. Diffusion and a molecule's landing in its adsorbed state are assumed to have no barrier. An atom joins or leaves a solid, with no barrier, as a bare adatom. On a flat face a lone one usually lies well above the solid, so the last ligand may leave more easily at a real step or island. A metal atom can also do so with one of the face's O, as at a kink, and in a further run with one halogen. Either can give etching, which may or may not be real. Where DFT's layers of a compound film's own elements, or of Al or Zn, gather into islands, atoms also pass straight between those and the solids, which can speed etching as well as growth, though a step's values are a lone adatom's. Other atoms first have to leave theirs.", "simulation": "Our own mean-field rate equations, with 15 sites a nm² and nothing fitted to measurements, ran from the clean face for up to 100 cycles. Residues can go on building up for thousands, so even a growth that isn't marked as still changing may later fall, or stop. By-products never return, one with a metal, Si or B but no C or H leaves no faster than its vapour pressure in that functional allows (where it isn't also a reactant, and the calculated solids and 100 Pa of O2 can make it up; RPBE's is often many powers of ten above the others', and can give false etching), and the face keeps its structure. In a cycle, residues stay on top and block the face, and a solid that their chemical potentials favour is only noted. The precursor was also run by itself, on the steps that all its cycles on this face share, and once more with its metal's carbides, nitrides, oxides and phosphides free to grow and one atomic layer of the film within reach. Any carbon of its own can also become graphite, with no barrier, in a third such run, and in no other. In those three its own O, and its N except on a nitride, are crowded as its other fragments are. No other solid has a surface of its own, so the model can miss the growth of an oxide that ends a real window. The cycles ended sooner only where they repeated exactly, or were very slow to integrate. Any others are marked as still changing if their deposit varied by over 5% plus 0.005 atoms a nm² in the last 30, unless they swing. A swing's mean can depend on the time steps. Bare foreign adatoms that are under 1e-20 a site name no solid, unless the face also holds islands of them, or bare carbon chains.", "crowding": "A fragment's binding weakens as in DFT's layers of it, or of one with the same two or more atoms other than H, and steeply beyond the densest, which a small cell can make too sharp for a large ligand. Any other, and NH3, is raised by the layer's spreading pressure times its van der Waals footprint, and if it's volatile by at most its binding. Any attraction in DFT's layers is left out, unless single atoms gather into islands. A gas with a calculated vapour pressure counts as volatile above 1e-4 Pa, a sharp switch that can itself start or stop the growth. Only this cycle's own layers lend their curves, so another cycle on this face may crowd the same fragment differently. A molecule that may lie on top of the layer takes almost no room, so one that evaporates slowly can pile up past a layer. A metal complex's saddle is raised as its reactants are, and any other by the mean of its two sides. There are no hydrogen bonds between unlike species, so NH3 and H2O are hindered too much. In 5678 of our rev-vdW-DF2 calculations of a fragment or a saddle in a layer of another, made after this rule was chosen, the mean rise was 0.52 eV, and 0.80 eV by this rule, whose mean error was 0.50 eV (77% of the rises' mean size). 40% of those layers were of O, CO, Cl or F, and 75% on pure metals. A full layer can jam, since a step's products need their whole size in it, which can give a false lack of growth. Growth can be very sensitive to those sizes: making one residue 7% smaller cut one cycle's a hundredfold, and giving fragments that differ only in H their own sizes, in place of one, moved some onsets by over 200 K, in several functionals alike. The model also assumes that H crowds only H, that bare metal atoms crowd only each other, that a co-reactant's own O, N, halogen, Si, B, Al or Zn species crowd only each other (but for O beside a halide or oxide precursor), and that all the rest crowd each other. In DFT's layers those groups do crowd each other. The assumption stands in for a real layer's defects and for reactions on top of it, so the groups' amounts can add up to more than a real face holds. One further run has a single group. Where a layer was calculated in two cells, and its lone fragment binds more strongly in the wider one than in the narrower, that gain is left out, as is any smaller repulsion."}, "checks_against_measurements": ["This model missed our pass mark against published processes (70% of each outcome right, and temperatures within 50 K, better than guessing their median and 75% in order). So did an earlier version, whose cases guided its changes. It ran at its own doses, on flat faces, and is fitted to no case, but wasn't built blind to any. Growth counted, self-limited or not, at any temperature that the paper tried, unless one foreign solid stayed favoured. The figures are rev-vdW-DF2's. Its new cases are too few for a pass. Of 6 processes that grew the metal, it grew it in 3, but all of those are just old cases with one more dose. In 6 that grew an oxide or a nitride, it grew no metal, but nothing else either. For 7 precursors, its temperatures of decomposition were a mean 219 K from the published ones (42% of the absolute temperature; +162 K with its sign), or 120 K (23%; +40 K) if their carbon can become graphite, against 85 K for guessing their median. Many of the published ones are only upper bounds, and one is disputed. On the old cases, which are no test of the changes, it grew the metal in 19 of the 24 that did (RPBE in 4, and rev-vdW-DF2 in 2 if every adsorbate crowds every other), and wrongly in 3 of the 11 that didn't. It was off by 78 K (16%; +58 K) in 18 lowest reported temperatures of growth, against 47 K for guessing, and by 267 K (50%; +255 K) in 8 of decomposition, or 126 K (24%; +37 K) with graphite, against 86 K. Temperatures outside 50 to 650 °C count as those ends, and without graphite 9 of the 15 precursors didn't decompose below 650 °C. Most of the processes that grew the metal burn the ligands of Ru, Rh or Ir, and none confirms the model's growth from a chloride, or of a silicide or an aluminide.", "Against the tabulated enthalpies of 26 whole reactions of 12 precursors (halides, carbonyls and RuO₄), for each molecule of precursor, the mean absolute error was 1.57 eV (47% of the mean size) in rev-vdW-DF2, 1.59 (47%) in r²SCAN+rVV10, 1.94 (57%) in optB88-vdW and 1.76 (52%) in RPBE. Every one was too far uphill in every method, so the methods' spread doesn't show this error. VASP repeated three of them in all but RPBE, and was a further 0.05 to 0.36 eV uphill (2% to 13% of the error). In rev-vdW-DF2, 93 differences between them of over 0.3 eV (5.1 on average) were 15% off, and 95% had the right sign. So rev-vdW-DF2 missed our pass mark (0.5 eV and 15%). For 3 that burn two precursors' ligands, the mean absolute error was 5.53 eV (8.9% of the mean size) in rev-vdW-DF2, 4.46 (7.1%) in r²SCAN+rVV10, 5.67 (9.1%) in optB88-vdW and 4.88 (7.8%) in RPBE. So rev-vdW-DF2 missed our pass mark (the same).", "Against 15 barriers of small molecules on Ru, Rh, Ir and NiAl, derived from measurements (three are those of functionals that match molecular beams, one of them RPBE), the mean absolute error was 0.41 eV (46% of the mean size) in rev-vdW-DF2, 0.50 (55%) in r²SCAN+rVV10, 0.35 (39%) in optB88-vdW and 0.16 (18%) in RPBE. On average rev-vdW-DF2 put the 7 from the gas 0.56 eV (77%) too low, the 5 splittings on the surface 0.29 eV (31%) too low and the 3 recombinations 0.28 eV (22%) too high. In rev-vdW-DF2, 29 differences between them of over 0.2 eV (0.87 on average) were 58% off, and 86% had the right sign. So rev-vdW-DF2 missed our pass mark (0.2 eV and 25%, with differences under 50% off and 85% right in sign). RPBE met it. Trends between faces are barely tested. No measured case had a halogen, a precursor or a large ligand, or was on Mo or a silicide.", "Against 9 binding energies of H, O and small molecules on Ru, Rh and Ir, derived from measurements, the mean absolute error was 0.33 eV (29% of the mean size) in rev-vdW-DF2, 0.49 (43%) in r²SCAN+rVV10, 0.33 (29%) in optB88-vdW and 0.29 (25%) in RPBE. In rev-vdW-DF2, all of them were too strong. RPBE's error is mostly that of NH₃ and two alkanes, which it binds too weakly or not at all. In rev-vdW-DF2, 7 differences between them of over 0.2 eV (0.61 on average) were 25% off, and 100% had the right sign. So rev-vdW-DF2 missed our pass mark (0.2 eV and 25%, with differences under 50% off and 85% right in sign). Trends between faces are barely tested. No measured case had a halogen, a precursor or a large ligand, or was on Mo or a compound."], "this_network": {"fragments": 58, "steps": {"with a saddle": 84, "with an estimated top": 3, "dropped, since a fragment of theirs falls apart by itself": 1}, "layers": 12}, "how_steps_are_given": "Each functional's list is the reaction energy and the barrier (electronic, in eV), and log10 of the rate constant per second at 200, 300 and 400 °C. All are for the bare face, and count from reactants that lie apart, so crowding changes them. A rate is the constant times each reactant's coverage, and a landing's is for one site at its dose's pressure. The bonds and the prefactor are rev-vdW-DF2's, and the prefactor goes with the electronic barrier at 300 °C. The lists of fastest steps rank only scissions, chosen transfers and desorption, and not additions or most other reverse steps, which may be faster.", "cycle": {"simulation": "rev-vdW-DF2's at 350 °C", "outcome": "self-limited growth", "its last cycle's balance for each Ir atom, to two figures, without traces but with side reactions, which an endless supply of gas can make huge": "Ir(hfac)(CO)2(g) + 6.9 H2O(g) → Ir(s) + 0.95 CF3CHO(g) + 4.9 CO2(g) + 0.16 CO(g) + 5.3 H2(g) + 3.1 HF(g)", "route": "One closed route along that cycle's net flows, for one unit of Ir. Others run beside it, so its net reaction needn't be the balance.", "net": {"reaction": "Ir(hfac)(CO)2(g) + 7 H2O(g) → Ir(s) + CF3CHO(g) + 5 CO2(g) + 11/2 H2(g) + 3 HF(g)", "electronic energy, and free energy at 200, 300 and 400 °C with each gas at 1 bar, in eV": {"rev-vdW-DF2": [0.55, -4.48, -5.29, -6.11], "r²SCAN+rVV10": [1.27, -3.76, -4.56, -5.39], "optB88-vdW": [0.43, -4.61, -5.41, -6.24], "RPBE": [-0.17, -5.2, -6.01, -6.83]}, "agreement": "The functionals agree on the sign at 300 °C, where they differ by up to 1.45 eV, or 27% of its mean size.", "by_other_methods": {"about": "Enthalpy at 298 K, partly from measurement. The gases and the solid's free atoms are in each method, in Gaussians, with rev-vdW-DF2's vibrations. The atoms condense by their elements' measured enthalpies of sublimation (CRC Handbook, 2000), and a compound forms from its elements in rev-vdW-DF2. It has no spin–orbit coupling, whose lowering of a heavy atom would put deposition further downhill. No rate or simulation uses it. Against the tabulated enthalpies of 12 reductions of gaseous halides and oxides by H₂, the mean absolute error was 0.46 eV (20% of the mean size) in ωB97M-V, 0.55 (23%) in ωB97M(2) and 0.35 (15%) in CCSD(T). So ωB97M-V missed our pass mark (0.5 eV and 15%). On the 26 reactions by which the slabs' methods were checked, the mean absolute error was 0.72 eV (21% of the mean size) in ωB97M-V, 0.85 (25%) in ωB97M(2) and 0.32 (9.4%) in CCSD(T). On the 3 that burn ligands, the mean absolute error was 1.68 eV (2.7% of the mean size) in ωB97M-V, 1.68 (2.7%) in ωB97M(2) and 0.32 (2.1%) in CCSD(T) (on the 1 that gave a value). No scored case had Rh or Ir.", "enthalpy_at_25_°C_eV": {"CCSD(T)": 0.53, "ωB97M-V": 0.38, "ωB97M(2)": 0.73}}}, "doses": [{"dose": "Ir(hfac)(CO)2", "sum": "Ir(hfac)(CO)2(g) + O* → Ir(s) + CF3CHO(g) + 2 CO2(g) + 3 CF*", "steps": [{"step": "Ir(hfac)(CO)2(g) → Ir(hfac)(CO)2*", "rev-vdW-DF2": [-2.85, 0.0, 3.6, 3.5, 3.5], "r²SCAN+rVV10": [-3.62, 0.0, 3.6, 3.5, 3.5], "optB88-vdW": [-2.84, 0.0, 3.6, 3.5, 3.5], "RPBE": [-0.07, 0.0, -2.3, -2.4, -2.4]}, {"step": "Ir(hfac)(CO)2* → Ir(hfac)(CO)* + CO*", "rev-vdW-DF2": [-0.17, 0.32, 9.6, 10.3, 10.7], "r²SCAN+rVV10": [-0.23, 0.28, 10.1, 10.6, 11.0], "optB88-vdW": [-0.2, 0.3, 9.8, 10.4, 10.8], "RPBE": [-0.38, 0.22, 10.6, 11.1, 11.4], "bonds_at_the_saddle": "Ir–C 2.92 Å", "log10_prefactor": 13.1}, {"step": "Ir(hfac)(CO)* → Ir(CO)* + hfac*", "note": "Its top is the highest of several saddles.", "rev-vdW-DF2": [0.27, 0.68, 5.7, 6.9, 7.8], "r²SCAN+rVV10": [0.24, 0.67, 5.9, 7.1, 7.9], "optB88-vdW": [0.35, 0.74, 5.1, 6.4, 7.4], "RPBE": [0.34, 0.74, 5.1, 6.4, 7.4], "bonds_at_the_saddle": "Ir–O 3.19 Å", "log10_prefactor": 13.0}, {"step": "hfac* → CHC(CF3)O* + CF3CO*", "rev-vdW-DF2": [-0.39, 0.44, 8.8, 9.6, 10.2], "r²SCAN+rVV10": [-0.33, 0.55, 7.6, 8.6, 9.3], "optB88-vdW": [-0.39, 0.38, 9.4, 10.1, 10.6], "RPBE": [-1.02, 0.1, 12.4, 12.6, 12.7], "bonds_at_the_saddle": "C–C 2.14 Å", "log10_prefactor": 13.5}, {"step": "CHC(CF3)O* → CC(CF3)O* + H*", "rev-vdW-DF2": [0.11, 0.6, 8.2, 9.1, 9.7], "r²SCAN+rVV10": [-0.02, 0.49, 9.4, 10.1, 10.5], "optB88-vdW": [0.19, 0.71, 7.1, 8.2, 8.9], "RPBE": [0.34, 0.85, 5.6, 6.9, 7.9], "bonds_at_the_saddle": "C–H 1.54 Å", "log10_prefactor": 14.4}, {"step": "CC(CF3)O* → CF3CO* + C*", "rev-vdW-DF2": [-0.12, 0.64, 6.4, 7.6, 8.4], "r²SCAN+rVV10": [-0.22, 0.62, 6.6, 7.8, 8.6], "optB88-vdW": [-0.13, 0.65, 6.3, 7.5, 8.4], "RPBE": [-0.18, 0.63, 6.5, 7.7, 8.5], "bonds_at_the_saddle": "C–C 2.04 Å", "log10_prefactor": 13.3}, {"step": "CF3CO* + H* → CF3CHO*", "rev-vdW-DF2": [0.53, 0.71, 3.9, 5.3, 6.2], "r²SCAN+rVV10": [0.58, 0.8, 3.0, 4.5, 5.6], "optB88-vdW": [0.51, 0.72, 3.8, 5.2, 6.2], "RPBE": [0.7, 0.79, 3.2, 4.6, 5.7], "bonds_at_the_saddle": "C–H 1.20 Å", "log10_prefactor": 11.6}, {"step": "CF3CHO* → CF3CHO(g)", "rev-vdW-DF2": [1.14, 1.14, 7.0, 9.0, 10.3], "r²SCAN+rVV10": [1.5, 1.5, 3.2, 5.8, 7.6], "optB88-vdW": [1.15, 1.15, 6.9, 8.9, 10.2], "RPBE": [0.02, 0.02, 13.0, 13.1, 13.1], "log10_prefactor": 19.0}, {"step": "CF3CO* → CCF3* + O*", "rev-vdW-DF2": [-0.44, 1.4, -1.5, 1.0, 2.8], "r²SCAN+rVV10": [-0.5, 1.47, -2.3, 0.4, 2.2], "optB88-vdW": [-0.38, 1.46, -2.1, 0.5, 2.4], "RPBE": [-0.24, 1.62, -3.9, -0.9, 1.1], "bonds_at_the_saddle": "O–C 1.84 Å", "log10_prefactor": 13.3}, {"step": "CCF3* → CCF2* + F*", "rev-vdW-DF2": [0.48, 1.13, 1.0, 3.1, 4.5], "r²SCAN+rVV10": [0.43, 1.17, 0.5, 2.7, 4.2], "optB88-vdW": [0.47, 1.11, 1.2, 3.2, 4.7], "RPBE": [0.61, 1.31, -1.0, 1.4, 3.1], "bonds_at_the_saddle": "C–F 1.97 Å", "log10_prefactor": 13.0}, {"step": "CCF2* → CCF* + F*", "rev-vdW-DF2": [0.75, 0.89, 3.7, 5.3, 6.4], "r²SCAN+rVV10": [0.74, 0.89, 3.7, 5.3, 6.4], "optB88-vdW": [0.7, 0.86, 4.1, 5.6, 6.7], "RPBE": [0.74, 1.0, 2.5, 4.3, 5.6], "bonds_at_the_saddle": "C–F 1.92 Å", "log10_prefactor": 13.1}, {"step": "Ir(CO)* → Ir* + CO*", "rev-vdW-DF2": [0.11, 0.48, 7.4, 8.2, 8.8], "r²SCAN+rVV10": [0.08, 0.45, 7.6, 8.4, 9.0], "optB88-vdW": [0.12, 0.52, 6.9, 7.9, 8.5], "RPBE": [0.26, 0.73, 4.7, 6.0, 7.0], "bonds_at_the_saddle": "Ir–C 2.27 Å", "log10_prefactor": 12.4}, {"step": "CCF* → CF* + C*", "note": "Its top is the highest of several saddles.", "rev-vdW-DF2": [-1.06, 0.51, 7.7, 8.6, 9.2], "r²SCAN+rVV10": [-1.18, 0.48, 8.1, 8.9, 9.5], "optB88-vdW": [-1.0, 0.59, 6.9, 7.9, 8.6], "RPBE": [-0.94, 0.6, 6.8, 7.8, 8.6], "bonds_at_the_saddle": "C–C 1.88 Å", "log10_prefactor": 13.1}, {"step": "CO* + O* → CO2*", "times": "2", "rev-vdW-DF2": [0.8, 1.28, -0.9, 1.5, 3.2], "r²SCAN+rVV10": [0.99, 1.42, -2.3, 0.4, 2.2], "optB88-vdW": [0.75, 1.3, -1.0, 1.4, 3.0], "RPBE": [0.36, 1.35, -1.5, 1.0, 2.7], "bonds_at_the_saddle": "O–C 1.76 Å", "log10_prefactor": 12.8}, {"step": "CO2* → CO2(g)", "times": "2", "rev-vdW-DF2": [0.17, 0.17, 12.3, 12.5, 12.6], "r²SCAN+rVV10": [0.26, 0.26, 11.4, 11.7, 11.9], "optB88-vdW": [0.22, 0.22, 11.8, 12.0, 12.2], "RPBE": [-0.1, 0.0, 13.0, 13.1, 13.1], "log10_prefactor": 14.0}, {"step": "C* + F* → CF*", "times": "2", "rev-vdW-DF2": [-0.6, 0.97, 2.4, 4.2, 5.5], "r²SCAN+rVV10": [-0.49, 1.09, 1.1, 3.1, 4.6], "optB88-vdW": [-0.56, 0.99, 2.1, 4.0, 5.3], "RPBE": [-0.67, 0.98, 2.3, 4.1, 5.4], "bonds_at_the_saddle": "C–F 1.87 Å", "log10_prefactor": 12.7}, {"step": "Ir* → Ir(s)", "reaction_energy_eV": {"rev-vdW-DF2": -1.83, "r²SCAN+rVV10": -1.93, "optB88-vdW": -1.73, "RPBE": -1.72}}]}, {"dose": "H2O", "sum": "7 H2O(g) + 3 CF* → 3 CO2(g) + 11/2 H2(g) + 3 HF(g) + O*", "steps": [{"step": "H2O(g) → H2O*", "times": "7", "rev-vdW-DF2": [-0.53, 0.0, 5.3, 5.2, 5.2], "r²SCAN+rVV10": [-0.7, 0.0, 5.3, 5.2, 5.2], "optB88-vdW": [-0.52, 0.0, 5.3, 5.2, 5.2], "RPBE": [-0.08, 0.0, 3.5, 3.5, 3.6]}, {"step": "CF* → C* + F*", "times": "3", "rev-vdW-DF2": [0.6, 1.57, -3.4, -0.5, 1.5], "r²SCAN+rVV10": [0.49, 1.59, -3.5, -0.6, 1.4], "optB88-vdW": [0.56, 1.55, -3.2, -0.3, 1.7], "RPBE": [0.67, 1.65, -4.2, -1.2, 0.9], "bonds_at_the_saddle": "C–F 1.87 Å", "log10_prefactor": 13.3}, {"step": "CO2* → CO2(g)", "times": "3", "values": "as above"}, {"step": "COH* → CO* + H*", "times": "3", "rev-vdW-DF2": [-0.7, 1.08, 2.9, 4.6, 5.8], "r²SCAN+rVV10": [-0.79, 1.15, 2.1, 4.0, 5.3], "optB88-vdW": [-0.8, 1.11, 2.5, 4.3, 5.6], "RPBE": [-0.86, 1.13, 2.3, 4.1, 5.4], "bonds_at_the_saddle": "O–H 1.33 Å", "log10_prefactor": 14.1}, {"step": "2 H* → H2*", "times": "11/2", "rev-vdW-DF2": [0.96, 1.01, 4.0, 6.0, 7.3], "r²SCAN+rVV10": [1.18, 1.19, 2.2, 4.4, 6.0], "optB88-vdW": [0.88, 0.95, 4.7, 6.5, 7.8], "RPBE": [0.77, 0.93, 4.9, 6.7, 7.9], "bonds_at_the_saddle": "H–H 0.76 Å", "log10_prefactor": 14.9}, {"step": "H2* → H2(g)", "times": "11/2", "rev-vdW-DF2": [0.05, 0.05, 11.1, 11.0, 11.0], "r²SCAN+rVV10": [0.06, 0.06, 11.0, 10.9, 10.9], "optB88-vdW": [0.06, 0.06, 11.0, 10.9, 10.9], "RPBE": [-0.02, 0.0, 11.8, 11.6, 11.5], "log10_prefactor": 11.4}, {"step": "OH* + C* → COH*", "times": "3", "rev-vdW-DF2": [-0.81, 0.9, 3.6, 5.3, 6.5], "r²SCAN+rVV10": [-0.68, 1.03, 2.3, 4.2, 5.5], "optB88-vdW": [-0.81, 0.89, 3.7, 5.4, 6.6], "RPBE": [-1.01, 0.8, 4.7, 6.2, 7.2], "bonds_at_the_saddle": "C–O 2.12 Å", "log10_prefactor": 13.2}, {"step": "OH* + F* → HF* + O*", "times": "3", "rev-vdW-DF2": [-0.18, 0.0, 13.0, 13.1, 13.1], "r²SCAN+rVV10": [-0.05, 0.0, 13.0, 13.1, 13.0], "optB88-vdW": [-0.15, 0.0, 13.0, 13.1, 13.0], "RPBE": [-0.35, 0.01, 13.0, 12.9, 12.8], "bonds_at_the_saddle": "F–H 1.05 Å, H–O 1.40 Å", "log10_prefactor": 13.1}, {"step": "HF* → HF(g)", "times": "3", "rev-vdW-DF2": [0.17, 0.17, 11.9, 12.1, 12.2], "r²SCAN+rVV10": [0.22, 0.22, 11.3, 11.6, 11.7], "optB88-vdW": [0.19, 0.19, 11.7, 11.9, 12.0], "RPBE": [0.03, 0.03, 13.0, 13.1, 13.1], "log10_prefactor": 13.5}, {"step": "CO* + O* → CO2*", "times": "3", "values": "as above"}, {"step": "H2O* + O* → 2 OH*", "times": "7", "rev-vdW-DF2": [0.49, 0.49, 6.8, 7.7, 8.4], "r²SCAN+rVV10": [0.47, 0.47, 7.0, 7.9, 8.5], "optB88-vdW": [0.48, 0.48, 6.8, 7.8, 8.4], "RPBE": [0.58, 0.58, 5.8, 6.9, 7.7], "bonds_at_the_saddle": "O–H 1.23 Å, H–O 1.20 Å", "log10_prefactor": 12.0}, {"step": "OH* → H* + O*", "times": "8", "rev-vdW-DF2": [-0.26, 0.92, 4.7, 6.2, 7.2], "r²SCAN+rVV10": [-0.29, 1.03, 3.5, 5.2, 6.4], "optB88-vdW": [-0.25, 0.96, 4.4, 5.9, 7.0], "RPBE": [-0.2, 0.97, 4.2, 5.8, 6.8], "bonds_at_the_saddle": "O–H 1.43 Å", "log10_prefactor": 14.3}]}]}, "competing_reactions": {"fastest_steps_of_each_reactant_and_ligand": {"Ir(hfac)(CO)2*": [{"step": "Ir(hfac)(CO)2* → Ir(hfac)(CO)* + CO*", "values": "as above"}, {"step": "Ir(hfac)(CO)2* → Ir(CO)2* + hfac*", "note": "Its top is the highest of several saddles.", "rev-vdW-DF2": [0.14, 0.85, 4.2, 5.8, 6.9], "r²SCAN+rVV10": [0.12, 0.81, 4.6, 6.1, 7.2], "optB88-vdW": [0.18, 0.87, 3.9, 5.6, 6.7], "RPBE": [-0.08, 0.88, 3.9, 5.5, 6.7], "bonds_at_the_saddle": "Ir–O 2.31 Å", "log10_prefactor": 13.3}, {"step": "Ir(hfac)(CO)2* → Ir(CF3C(O)CC(CF3)O)(CO)2* + H*", "rev-vdW-DF2": [-0.1, 1.06, 3.5, 5.3, 6.6], "r²SCAN+rVV10": [-0.16, 1.05, 3.7, 5.4, 6.7], "optB88-vdW": [0.01, 1.18, 2.2, 4.2, 5.6], "RPBE": [-0.15, 1.0, 4.1, 5.8, 7.0], "bonds_at_the_saddle": "C–H 1.47 Å", "log10_prefactor": 14.6}, {"step": "Ir(hfac)(CO)2* → Ir(hfac)(CO)2(g)", "rev-vdW-DF2": [2.85, 2.85, -10.7, -5.4, -1.8], "r²SCAN+rVV10": [3.62, 3.62, -18.9, -12.2, -7.5], "optB88-vdW": [2.84, 2.84, -10.7, -5.4, -1.7], "RPBE": [0.07, 0.07, 13.0, 13.1, 13.1], "log10_prefactor": 19.6}], "H2O*": [{"step": "H2O* + F* → HF* + OH*", "note": "Its top is the highest of several saddles.", "rev-vdW-DF2": [0.31, 0.31, 10.5, 11.0, 11.4], "r²SCAN+rVV10": [0.41, 0.41, 9.5, 10.2, 10.7], "optB88-vdW": [0.34, 0.34, 10.3, 10.9, 11.2], "RPBE": [0.23, 0.23, 11.3, 11.7, 11.9], "bonds_at_the_saddle": "O–H 2.44 Å, H–F 0.94 Å", "log10_prefactor": 13.8}, {"step": "H2O* → H2O(g)", "rev-vdW-DF2": [0.53, 0.53, 10.0, 10.8, 11.3], "r²SCAN+rVV10": [0.7, 0.7, 8.2, 9.3, 10.1], "optB88-vdW": [0.52, 0.52, 10.1, 10.9, 11.4], "RPBE": [0.08, 0.08, 13.0, 13.1, 13.1], "log10_prefactor": 15.5}, {"step": "hfac* + H2O* → Hhfac* + OH*", "rev-vdW-DF2": [0.2, 0.2, 9.2, 9.6, 9.9], "r²SCAN+rVV10": [0.21, 0.21, 9.1, 9.6, 9.9], "optB88-vdW": [0.21, 0.21, 9.1, 9.5, 9.8], "RPBE": [0.29, 0.29, 8.2, 8.8, 9.2], "bonds_at_the_saddle": "O–H 1.79 Å, O–H 1.02 Å", "log10_prefactor": 11.4}], "CO*": [{"step": "CO* → CO(g)", "rev-vdW-DF2": [2.18, 2.18, -6.5, -2.7, 0.0], "r²SCAN+rVV10": [2.43, 2.43, -9.2, -4.8, -1.8], "optB88-vdW": [2.13, 2.13, -6.0, -2.3, 0.4], "RPBE": [1.8, 1.8, -2.5, 0.7, 2.9], "log10_prefactor": 16.5}, {"step": "CO* → C* + O*", "rev-vdW-DF2": [1.25, 3.12, -20.5, -14.8, -10.8], "r²SCAN+rVV10": [1.18, 3.24, -21.8, -15.9, -11.8], "optB88-vdW": [1.36, 3.23, -21.7, -15.8, -11.7], "RPBE": [1.66, 3.49, -24.5, -18.1, -13.6], "bonds_at_the_saddle": "C–O 1.82 Å", "log10_prefactor": 12.6}], "hfac*": [{"step": "hfac* → CHC(CF3)O* + CF3CO*", "values": "as above"}, {"step": "hfac* + H2O* → Hhfac* + OH*", "values": "as above"}, {"step": "hfac* → CF3C(O)CC(CF3)O* + H*", "rev-vdW-DF2": [-0.09, 0.68, 7.6, 8.6, 9.4], "r²SCAN+rVV10": [-0.07, 0.7, 7.4, 8.5, 9.3], "optB88-vdW": [-0.1, 0.78, 6.6, 7.8, 8.6], "RPBE": [-0.44, 0.65, 7.9, 8.9, 9.6], "bonds_at_the_saddle": "C–H 1.54 Å", "log10_prefactor": 14.6}]}, "the_precursor_alone": {"about": "One dose and purge of the precursor on the clean face at 400 °C, in rev-vdW-DF2's simulation.", "gases_given_off_less_taken_up_per_nm2": {"CO(g)": 6.2, "Ir(hfac)(CO)2(g)": -3.1, "CF3CHO(g)": 2.1, "H2(g)": 0.48, "CO2(g)": 0.32, "HF(g)": 0.11, "O2(g)": 0.1}, "left_on_each_nm2": {"CF*": 4.5, "CF3C(O)CC(CF3)O*": 1.1, "O*": 0.77, "CC(CF3)O*": 0.41, "CF3CO*": 0.15}, "one_of_its_routes": "Ir(hfac)(CO)2(g) → Ir(s) + CF3C(O)CC(CF3)O* + 2 CO(g) + 1/2 H2(g)", "steps": [{"step": "Ir(hfac)(CO)2(g) → Ir(hfac)(CO)2*", "values": "as above"}, {"step": "Ir(hfac)(CO)2* → Ir(hfac)(CO)* + CO*", "values": "as above"}, {"step": "Ir(hfac)(CO)* → Ir(CO)* + hfac*", "values": "as above"}, {"step": "hfac* → CF3C(O)CC(CF3)O* + H*", "values": "as above"}, {"step": "Ir(CO)* → Ir* + CO*", "values": "as above"}, {"step": "CO* → CO(g)", "times": "2", "values": "as above"}, {"step": "2 H* → H2*", "times": "1/2", "values": "as above"}, {"step": "H2* → H2(g)", "times": "1/2", "values": "as above"}, {"step": "Ir* → Ir(s)", "values": "as above"}]}, "by_thermodynamics": {"about": "Each reactant's most favourable overall reaction by itself or with the film, whatever its rate, among the calculated solids and this network's gases, by rev-vdW-DF2's free energy at 300 °C.", "Ir(hfac)(CO)2": {"reaction": "Ir(hfac)(CO)2(g) → 5/6 IrF6(s) + 1/6 Ir(s) + 5 C(s) + 2 CO2(g) + HF(g)", "electronic energy, and free energy at 200, 300 and 400 °C with each gas at 1 bar, in eV": {"rev-vdW-DF2": [-0.59, -1.8, -2.03, -2.26], "r²SCAN+rVV10": [-0.62, -1.82, -2.05, -2.28], "optB88-vdW": [-0.9, -2.1, -2.33, -2.56], "RPBE": [0.02, -1.19, -1.42, -1.65]}, "agreement": "The functionals agree on the sign at 300 °C, where they differ by up to 0.91 eV, or 46% of its mean size."}, "H2O": "none"}, "decomposition_in_the_gas": {"method": "Single points in Gaussian bases in our DFT code, on PBE0-D3(BJ) structures, for the single steps that a search with the learned potential OrbMol-v2 found likeliest. Saddles have transition-state theory's rates, and bonds that break without one a ceiling, from rejoining at every collision. The rates are for 10 Pa of the vapour in 100 Pa of N2, and are forward ones alone, so less is lost where the products rejoin. Surfaces, chains and routes of several steps aren't counted, and can be far faster. Against 5 measured rates of silanes' and aluminium alkyls' eliminations at high pressure, the rates were off by a mean factor of 18.1 in ωB97M-V, 19.8 in PBE0-D3(BJ) and 86.0 in r²SCAN-D4. As free-energy barriers, in ωB97M-V, 8 differences between them of over 0.2 eV (0.68 on average) were 29% off, and 100% had the right sign. So ωB97M-V missed our pass mark (tenfold, with differences under 50% off and 85% right in sign). No transition metal's rate was checked, nor the slowing at low pressure. These rates aren't in the simulation.", "Ir(hfac)(CO)2": {"fastest_at_400_°C": "Ir(hfac)(CO)2 → Ir(hfac)(CO) + CO", "log10 of a ceiling on the calculated channels' forward rate per second at 200, 300 and 400 °C": {"ωB97M-V": [-11.9, -6.6, -2.9], "PBE0-D3(BJ)": [-14.6, -9.0, -4.9], "r²SCAN-D4": [-12.3, -7.7, -4.5], "ωB97M(2)": [-13.8, -8.2, -4.3], "CCSD(T)": [-13.0, -7.5, -3.6]}}, "H2O": {"fastest_at_400_°C": "H2O → OH + H", "log10 of a ceiling on the calculated channels' forward rate per second at 200, 300 and 400 °C": {"ωB97M-V": [-45.4, -36.0, -29.4], "PBE0-D3(BJ)": [-44.1, -35.0, -28.5], "r²SCAN-D4": [-44.1, -34.9, -28.5], "ωB97M(2)": [-45.7, -36.3, -29.6], "CCSD(T)": [-45.7, -36.3, -29.6]}}}}, "simulated_growth": {"about": "Simulated every 25 °C. Growth is the metal's atoms a nm² in the last cycle, and counts from 0.15. It's unlimited, as in chemical vapour deposition, if it's over 30 or if a dose of the precursor by itself still deposits over a quarter as much after 200 to 1,900 s of it, on the shared steps, which lack any traps or routes that this cycle's add. That deposit may then still be changing, by tenfold or more. What one reactant deposits otherwise is named at about that share, and etching is a net loss of the metal. Such rates assume an endless supply of gas. Self-limited growth needn't be saturated, since the cycle may clear the residues that stop a reactant by itself. A window is where growth is self-limited, the metal's share of the deposit is within 9 at.% of the film's, the precursor doesn't go on depositing with its residues, and no foreign solid is named. One is named only if it's favoured at the end of every dose (in unlimited growth, of the precursor's), among the elements and the incomplete set of compounds, nearly all binary, that were calculated. The face also has to hold over one atom a nm² of each of its foreign elements, even if only in whole ligands, so a solid may be favoured within a window too. Of several, the one that gains most for each of its atoms is named, though another may be more stable. All four functionals put every checked deposition from a halide, a carbonyl or RuO4 too far uphill, by about half of its enthalpy's mean size, so a lack of growth, or etching, may be false even where they agree.", "doubt": "The precursor's carbon has no sink in the model's main runs, so any that stays shuts the face, and limits the growth by assumption. A lack of deposition by the precursor alone, or a window's upper end, is therefore no sign that it's stable. In the other limit, if its carbon can also become graphite with no barrier, which may be too easy, the precursor alone still stops up to 650 °C in rev-vdW-DF2. Other residues, or fragments that don't reach bare C, can still shut the face, so that is no sign of stability either. ", "rev-vdW-DF2": {"outcomes": {"50 to 100 °C": "no growth of Ir, with solid C favoured", "125 to 200 °C": "self-limited growth, with solid C favoured", "225 °C": "no growth of Ir, with solid C favoured", "250 to 275 °C": "self-limited growth, with solid C favoured", "300 to 650 °C": "self-limited growth"}, "°C": [100, 150, 200, 250, 300, 350, 400], "Ir in a cycle": [0.14, 1.1, 1.1, 0.27, 2.9, 2.9, 2.8], "Ir from the precursor alone, with no sink for its carbon": [0, 0.011, 0, 0, 0, 0, 0], "Ir from the precursor alone, if its residues can form solids, and its carbon graphite, with no barrier": [0, 0.013, 0, 0, 0, 0, 0], "still_changing_in_the_last_cycle": "75 and 200 °C", "earlier_cycles_that_did_grow_where_the_last_doesn't,_if_ten_or_more": {"100 °C": 60, "225 °C": 37}, "C left in broken ligands by its first dose": [6.0, 6.3, 6.9, 11, 12, 12, 11], "at_100_°C_where_the_cycles_give_no_growth": {"left_on_each_nm2": {"CH*": 6.0, "O*": 3.9, "CO*": 0.81, "CH3C*": 0.34}}}, "r²SCAN+rVV10": {"outcomes": {"50 to 75 °C": "no growth of Ir, with solid C favoured", "100 to 175 °C": "self-limited growth, with solid C favoured", "200 to 250 °C": "no growth of Ir", "275 to 650 °C": "self-limited growth"}, "°C": [100, 150, 200, 250, 300, 350, 400], "Ir in a cycle": [0.15, 0.8, 0.079, 0.12, 2.6, 3.2, 3.0], "Ir from the precursor alone, with no sink for its carbon": [0, 0, 0, 0, 0, 0, 0], "Ir from the precursor alone, if its residues can form solids, and its carbon graphite, with no barrier": [0, 0, 0.0057, 0, 0, 0, 0], "still_changing_in_the_last_cycle": "225 °C", "earlier_cycles_that_did_grow_where_the_last_doesn't,_if_ten_or_more": {"200 °C": 14, "225 °C": 15, "250 °C": 29}, "C left in broken ligands by its first dose": [6.8, 6.3, 6.6, 8.8, 12, 12, 12], "at_75_°C_where_the_cycles_give_no_growth": {"left_on_each_nm2": {"O*": 4.5, "CO*": 3.8, "H*": 3.0, "CHC(CF3)O*": 1.9}, "most_limiting_step": "None was confirmed. Making CO* + O* → CO2* ten times faster both ways raises the growth a few cycles later from 0.042 to 0.13, the most of 15 tried that pile up no residue, but that gain fades. Over the last 20 of 200 more cycles the mean growth is 0.056 with that haste, and 0.039 without. No other step was followed so long."}}, "optB88-vdW": {"outcomes": {"50 to 75 °C": "no growth of Ir, with solid C favoured", "100 to 275 °C": "self-limited growth, with solid C favoured", "300 to 650 °C": "self-limited growth"}, "°C": [100, 150, 200, 250, 300, 350, 400], "Ir in a cycle": [0.17, 1.0, 0.75, 1.6, 3.0, 2.9, 2.8], "Ir from the precursor alone, with no sink for its carbon": [0, 0.016, 0, 0, 0, 0, 0], "Ir from the precursor alone, if its residues can form solids, and its carbon graphite, with no barrier": [0, 0.018, 0, 0, 0, 0, 0], "still_changing_in_the_last_cycle": "200 °C", "C left in broken ligands by its first dose": [6.4, 6.5, 7.6, 12, 13, 13, 12], "at_75_°C_where_the_cycles_give_no_growth": {"left_on_each_nm2": {"CO*": 4.8, "O*": 3.9, "CH*": 0.73, "CHC(CF3)O*": 0.67}, "most_limiting_step": "CO* + O* → CO2*, in the dose and purge of H2O. Its barrier on the bare face is 1.30 eV. Made ten times faster both ways, it raises the growth a few cycles later from 0.045 to 0.094, the most of 14 tried that pile up no residue. Over the last 20 of 200 more cycles the mean growth is 0.077 with that haste, and 0.044 without."}}, "RPBE": {"outcomes": {"50 to 650 °C": "no growth of Ir"}, "°C": [100, 150, 200, 250, 300, 350, 400], "Ir in a cycle": [0, 0, 0, 0, 0, 0, 0], "Ir from the precursor alone, with no sink for its carbon": [0, 0, 0, 0, 0, 0, 0], "Ir from the precursor alone, if its residues can form solids, and its carbon graphite, with no barrier": [0, 0, 0, 0, 0, 0, 0], "C left in broken ligands by its first dose": [0, 0, 0, 0, 0, 0, 0], "at_400_°C_where_the_cycles_give_no_growth": {"left_on_each_nm2": {"O*": 3.8}, "most_limiting_step": "Ir(hfac)(CO)2* → Ir(hfac)(CO)* + CO*, in the dose and purge of Ir(hfac)(CO)2. Its barrier on the bare face is 0.22 eV. Made ten times faster both ways, it raises the growth a few cycles later from 0.002 to 0.011, the most of 24 tried that pile up no residue. Over the last 20 of 200 more cycles the mean growth is 0.013 with that haste, and 0.002 without."}}, "rev-vdW-DF2, if every adsorbate crowds every other": {"50 to 200 °C": "no growth of Ir, with solid C favoured", "225 to 325 °C": "self-limited growth, with solid C favoured", "350 to 650 °C": "self-limited growth"}}, "one_simulated_cycle": {"about": "Cycle 4 of rev-vdW-DF2's simulation at 350 °C, on each nm². Only the largest amounts are given.", "doses": [{"dose": "Ir(hfac)(CO)2", "gases_given_off_less_taken_up": {"CO2(g)": 5.3, "Ir(hfac)(CO)2(g)": -2.9, "CF3CHO(g)": 1.4, "CO(g)": 0.44, "H2(g)": 0.39, "HF(g)": 0.27, "H2O(g)": 0.24}, "left_after_its_purge": {"CF*": 6.2, "O*": 4.3, "CF3C(O)CC(CF3)O*": 0.64, "CCF3*": 0.61, "CC(CF3)O*": 0.33}}, {"dose": "H2O", "gases_given_off_less_taken_up": {"H2O(g)": -20, "H2(g)": 15, "CO2(g)": 8.7, "HF(g)": 8.6, "CF3CHO(g)": 1.4, "Hhfac(g)": 0.041, "CO(g)": 0.025}, "left_after_its_purge": {"O*": 7.1}}]}, "simulated_window_up_to_400_°C": {"rev-vdW-DF2": "300 to 400 °C", "r²SCAN+rVV10": "275 to 400 °C", "optB88-vdW": "300 to 400 °C", "RPBE": "none", "agreement": "The functionals disagree on whether there is one.", "rev-vdW-DF2, if every adsorbate crowds every other": "350 to 400 °C", "what the precursor's own deposition leaves of each window if its carbon can also become graphite with no barrier": {"rev-vdW-DF2": "300 to 400 °C", "r²SCAN+rVV10": "275 to 400 °C", "optB88-vdW": "300 to 400 °C"}, "caveat": "Within rev-vdW-DF2's window, a long dose of the precursor by itself favours solid C. It might go on decomposing on that solid, which the model can't show, so a real window may end far lower.", "solids_within_a_cycle": "At 350 °C rev-vdW-DF2 favours solid C after Ir(hfac)(CO)2, by 1.15 eV an atom. The model keeps such atoms on top, for another dose to remove, so a real film may be less pure, or that solid.", "self-limited growth, without the window's other conditions": {"rev-vdW-DF2": "125 to 200 and 250 to 400 °C", "r²SCAN+rVV10": "100 to 175 and 275 to 400 °C", "optB88-vdW": "100 to 400 °C", "RPBE": "none"}}}